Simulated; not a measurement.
{"formula": "NiPd4Pt", "space_group": "C2/m", "property": "electric field gradients and quadrupole couplings", "method": {"name": "r²SCAN", "program": "our DFT code", "known_error": "These runs use our DFT code's usual PAW data, as the ground state did."}, "notes": ["The gradients are for atoms at rest. Vzz is the tensor's principal value of largest size. A coupling is the size of eQVzz/h, for the isotope's tabulated quadrupole moment Q (Stone, IAEA, INDC(NDS)-0833, 2021). A site's number counts its element's sites in the structure's order.", "Spin–orbit coupling is left out, which can move the gradients at and beside Pt. In our tests it moved some heavy elements' by next to nothing, and Bi's in Bi₂Se₃ by over half.", "We haven't compared a gradient at Pt with measurement, so the known error doesn't cover it.", "The gradients are those of the magnetic state, whose order, uneven filling of the orbitals or slight distortion can give a site a gradient or an asymmetry that the structure's symmetry forbids. Where it makes a site's atoms differ, the largest is given. An NQR line leaves out the hyperfine field of that order, which would split it.", "The remaining notes are on the crystal's structure and ground state.", "r²SCAN can give a metal moments that are too large, or that the real one lacks, and can choose the wrong order."], "caution": "Some of these results are doubtful; see the notes after them.", "structure": {"cell": {"a": 14.082, "b": 2.753, "c": 4.733, "beta": 108.73}, "sites": [["Ni", "2a", 0, 0, 0], ["Pd", "4i", 0.1661, 0, 0.5014], ["Pd", "4i", 0.3392, 0, -0.002], ["Pt", "2d", 0, 0.5, 0.5]], "relaxed_in": "r²SCAN", "starting_structure": "a calculated one from the Alexandria database"}, "values": {"sites": {"Ni": {"Vzz_1e21_V_per_m2": 2.54, "asymmetry": 0.82, "isotope": "61Ni", "quadrupole_coupling_size_MHz": 9.95, "highest_NQR_line_MHz": 5.51}, "Pd1": {"Vzz_1e21_V_per_m2": 1.27, "asymmetry": 0.32, "isotope": "105Pd", "quadrupole_coupling_size_MHz": 20.2, "highest_NQR_line_MHz": 5.95}, "Pd2": {"Vzz_1e21_V_per_m2": 3.19, "asymmetry": 0.53, "isotope": "105Pd", "quadrupole_coupling_size_MHz": 50.9, "highest_NQR_line_MHz": 14.5}, "Pt": {"Vzz_1e21_V_per_m2": 1.68, "asymmetry": 0.16, "Vzz_axis": "at 81° to its shortest bond (to Pd)"}}}, "ground_state": {"method": "r²SCAN", "program": "our DFT code", "energy_above_hull_meV_per_atom": 19, "magnetic_order": "ferromagnetic"}, "notes_on_the_results": {"notes": ["At Pt, a coarser mesh of k-points changes the gradient by 6%.", "The gradient at Pd1, Pd2 and Pt is what is left of large parts that cancel. In our repeats of gradients over 0.3 × 10²¹ V/m² that passed our other checks, our DFT code's and VASP's sizes differed by over a quarter at 3 of 36 sites of Pd.", "The gradient at Ni is less sure than the known error says. In our repeats of gradients over 0.3 × 10²¹ V/m² that passed our other checks, our DFT code's and VASP's sizes differed by over a quarter at 17 of 48 sites of Ni, against 4% of the sites of most other elements.", "At Ni, Pd1 and Pd2, a coarser mesh of k-points may change the gradient by up to a quarter, or by 0.04 × 10²¹ V/m² where it is small.", "Where the asymmetry is near 1, Vzz's sign and axis say little."]}, "run_times": {"this_property": ["Our DFT code, r²SCAN single point with electric field gradients (6 atoms, 4,500 k-points, spin-polarised): 2.5 min on 16 vCPUs (Intel Xeon).", "Our DFT code, r²SCAN single point with electric field gradients on a coarser k-mesh as a check (6 atoms, 2,450 k-points, spin-polarised): 88 s on 16 vCPUs (Intel Xeon).", "Together these used 64 vCPU-minutes."]}}